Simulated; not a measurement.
{"film": "amorphous In–Ga–Zn oxide (In:Ga:Zn = 2:3:1)", "defect": "one added H", "series": "Added H atoms in amorphous In–Ga–Zn oxide (In:Ga:Zn = 2:3:1), from site to site", "method": "Plane-wave PAW DFT in our DFT code, at the one k-point (¼, ¼, ¼) and at the film's own fixed lattice. r²SCAN found the structures, with the middle of a smooth cutoff at 330 eV in the searches and then at 540 eV. HSE06, DD-PBE0 and HISS are single points at those structures, at 510 eV. DD-PBE0 has 1/ε∞ = 0.282 of exact exchange, by the film's calculated ε∞, and HISS is a double range-separated hybrid. An even number of electrons was relaxed without spin, and then tested for a lower magnetic state in r²SCAN, but in the hybrids only at saddles with a narrow gap. \"HSE06, relaxed\" is no single point, but has each structure converged again in HSE06. At each charge DFT relaxed starting structures about the site, and for a full shell that stayed there a learned potential proposed more. The lowest form at the site was taken, which needn't be the lowest in the cell. Where hops were searched, it then settled, step by step, into any lower minimum that it reaches with its electrons kept, either over less than 0.2 eV or, if that minimum is no hop away, by a way no higher than its lowest hop. Values are for the settled form unless they say otherwise. H was searched throughout one sphere, of radius 3.5 Å about an O, so its forms lie at different places. At +1 it's a hydroxyl. At −1 it was searched as H⁻ on metal, and separately as a hydroxyl beside two electrons that metals trap within 4.2 Å of the H, and a level takes the lower of those in each method unless it says otherwise. That second search mostly began by drawing two metals together as the O between them made way. It had no learned potential, hops or settling, so how fast its form arises is unknown, and charge 0 wasn't started from it. A hop moves an O or H by over 1.5 Å to another site, or changes what an H is bonded to. It keeps any trapped electrons at every minimum and saddle on its way, and in r²SCAN has a barrier back of at least 0.15 eV. Its barrier is r²SCAN's highest saddle over the start, with no zero-point energy or correction for images. Where it has several, those within 0.1 eV of that one were tested too, and some lower ones, as where its prefactor is large. Its rate adds the waiting time over any of them that lengthens the wait by a quarter or more in some method. An untested one may still be the slowest. A rate is along that one way, and counts no time in any minimum but the start. A hop's end may fall further. A single hop may be undone, so these aren't the activation energies of diffusion. Climbing-image nudged elastic bands (NEBs) ran towards the likeliest neighbouring minima. A saddle was sought at each hump, and any that converged was relaxed down both sides, until saddles, or NEBs with no hump, joined the two ends, or a few rounds had run. The lowest hops found are given, with each sort of end in turn. Rates are from harmonic transition-state theory with quantum modes and no thermal expansion, times Skodje and Truhlar's tunnelling factor for a parabolic barrier. A prefactor is one saddle's rate divided by exp(−barrier/kT), so it includes the zero-point energy, which the barrier leaves out. Every method's rate has r²SCAN's prefactor, in which any other mode within 15 cm⁻¹ of zero counts as 15. The modes are the whole cell's, at the lower cutoff. Structures and charges are r²SCAN's. In, Ga and Zn count as bonded to O within 2.65, 2.35 and 2.5 Å, and to H within 2.45, 2.2 and 2.25. A bond to O is broken or made if it passes that by 0.15 Å on both sides. Coordinates are in Å from the O, the vacant site, the H or the middle of two H.", "film's_making": "The film is modelled by 8 cubic, periodic and stoichiometric cells of 174 atoms, with no surface and no hydrogen of their own. A learned potential cooled each from a melt, at 10 K/ps from 1,900 to 700 K, at no pressure. r²SCAN relaxed the cells to zero pressure, though a cube keeps a shear stress of about 1 GPa, and aged them: it put a vacancy (neutral, and +2) or a proton at each O, or a hydride beside each metal atom, relaxed, undid that and relaxed again, and kept any form that was over 0.04 eV lower with no O–O or metal–metal bond. A wider search can still find lower ones. A sputtered or ALD film isn't made so, and its structure may differ.", "known_errors": "At 34 sites r²SCAN's search was repeated with twice the effort and another seed. Of their 50 lowest barriers, 37 stayed within 0.05 eV. The rest moved by a median of 24%, and three several-fold, mostly as the defect began in another form. At the full cutoff and with opposite finite differences, 12 hops' r²SCAN prefactors moved by 0.08 of a decade (root mean square; 20%), but the harmonic approximation itself wasn't tested. Converged again in cells eight times as large, in r²SCAN at the lower cutoff, 61 barriers moved by 0.10 eV (root mean square; 12% of their mean), and most where the defect rearranges the film widely. Nine more had saddles whose filled level lay over r²SCAN's conduction edge or within 0.3 eV of it, and at least four of those ionised. Even with their electrons kept at the defect, the nine fell by 25% on average (17% in HSE06 at those structures), and two by over 75%. At the same structures, 31 r²SCAN barriers differed in VASP by 0.05 eV (root mean square; 6%). Against the RPA at the same structures, 36 barriers of defects with H were on average 12% lower in r²SCAN, and 7 to 8% in HSE06 and DD-PBE0, while HISS's scattered by 12%. For 24 of bare vacancies, the root mean square difference was 5% in HSE06 and DD-PBE0, 10% in r²SCAN and 14% in HISS. ", "lab_check": "We found no measurement of single hops in a film, or of H⁻'s, so only H⁺'s long-range diffusion was tested. For H⁺ in crystalline In₂O₃, HSE06's diffusivity at 450 °C was 6 times the measured one, within our bar of 30 times, but its activation energy was 44% (0.21 eV) too high, which misses our bar of 25%. In amorphous InGaZnO₄, HSE06's diffusivity (a geometric mean of eight cells) was off from four measured ones by a factor of 12 (from the logarithms' root mean square), within the bar of 30, being about 12 times too low at 100 °C and 19 times too high at 400. Its activation energy was 54% (0.44 eV) over the slope through those four, which misses the bar of 25%, and the other methods' were 46 to 68% over. The search was widened after the first comparison, in which HSE06 had a factor of 14 and 61%. The four are from one study, by way of a later paper's figure, of films rich in H whose ratio we took to be 1:1:1, and don't lie on one line: deuterium's slope up to 200 °C is 0.89 eV, and H's from 300 °C is 1.29. In crystalline ZnO, where we set no bar as measured slopes disagree, HSE06's diffusivity at 300 °C was about 85 times two measured ones, which traps may lower. Models of films' anneals and transistors' drift that were built on like calculations have missed their tests against measurements.", "cell": {"atoms": "In24 Ga36 Zn12 O102", "side_Å": 13.03, "film's_density_g/cm³": 5.81}, "site": "cell 1, site 167, an O that was chosen at random, apart from its cell's others", "charges": [{"charge": "+1", "start": {"hydrogen_is": "a hydroxyl", "hydrogen": [{"nearest_O_Å": 0.985, "next_O_Å": 1.95, "between_those_O_Å": 2.88, "nearest_O's_metals": "Ga at 2.02 Å (5 O), Ga at 2.06 Å (5 O), Zn at 2.06 Å (5 O)", "Bader_charge_e": 0.63}]}, "search": "17 relaxations at neighbouring places, 25 NEBs and 30 saddles", "hops": [{"hop": "the proton moves to another O", "saddles_on_the_way": 3, "H_moves_Å": [2.45], "film's_change": {"furthest_move": "O by 0.99 Å", "move_over_0.5_Å": "5 O", "bonds_broken": "1 In–O and 1 Zn–O", "bonds_made": "1 In–O and 1 Ga–O"}, "saddle": {"its_unstable_mode_moves_most": "H", "hydrogen": [{"nearest_O_Å": 1.126, "next_O_Å": 1.33, "between_those_O_Å": 2.42, "nearest_O's_metals": "Ga at 1.83 Å (4 O), Ga at 1.87 Å (4 O)", "Bader_charge_e": 0.63}], "atoms_within_3.5_Å_of_the_moving_H_xyz": "H 0.00 0.00 0.00; O -0.84 0.61 -0.43; O 0.63 -0.96 0.66; Ga -2.11 -0.51 0.36; Ga 2.03 -1.30 -0.50; Ga 0.06 -0.84 2.51; Ga -0.96 1.40 -2.08; O -1.72 -0.23 2.09; O 0.92 -1.67 -1.98; O -1.84 -2.16 -0.50; O 2.97 0.25 -0.58; Ga -0.33 -2.88 -1.33; O 0.37 0.95 -3.25; Zn 2.29 1.23 -2.26; O 1.71 0.00 3.00", "imaginary_wavenumber_cm⁻¹": 397}, "end": {"hydrogen_is": "a hydroxyl", "hydrogen": [{"nearest_O_Å": 1.015, "next_O_Å": 1.57, "between_those_O_Å": 2.55, "nearest_O's_metals": "Ga at 1.90 Å (4 O), Ga at 2.04 Å (5 O)", "Bader_charge_e": 0.63}]}, "end_over_the_start_eV": {"r²SCAN": 0.4, "HSE06": 0.39, "DD-PBE0": 0.38, "HISS": 0.38, "HSE06, relaxed": 0.39}, "barrier_eV": {"r²SCAN": 0.56, "HSE06": 0.58, "DD-PBE0": 0.58, "HISS": 0.62, "HSE06, relaxed": 0.58}, "barrier's_range_across_methods": {"eV": 0.07, "percent_of_their_mean": 11}, "zero-point_change_eV": -0.09, "rates": {"100 °C": {"prefactor_THz": 30.0, "log10_of_the_rate_per_second": {"r²SCAN": 6.0, "HSE06": 5.6, "DD-PBE0": 5.6, "HISS": 5.1, "HSE06, relaxed": 5.6}, "range_in_decades": 0.9, "H's_rate_over_D's": 2.8}, "250 °C": {"prefactor_THz": 14.0, "log10_of_the_rate_per_second": {"r²SCAN": 7.8, "HSE06": 7.5, "DD-PBE0": 7.5, "HISS": 7.2, "HSE06, relaxed": 7.5}, "range_in_decades": 0.6, "H's_rate_over_D's": 2.1}, "400 °C": {"prefactor_THz": 9.4, "log10_of_the_rate_per_second": {"r²SCAN": 8.8, "HSE06": 8.6, "DD-PBE0": 8.6, "HISS": 8.3, "HSE06, relaxed": 8.6}, "range_in_decades": 0.5, "H's_rate_over_D's": 1.8}}}, {"hop": "the proton moves to another O", "saddles_on_the_way": 1, "H_moves_Å": [1.7], "film's_change": {"furthest_move": "O by 0.42 Å", "bonds_broken": "1 Ga–O"}, "saddle": {"its_unstable_mode_moves_most": "H", "hydrogen": [{"nearest_O_Å": 1.179, "next_O_Å": 1.26, "between_those_O_Å": 2.37, "nearest_O's_metals": "Ga at 1.91 Å (4 O), Zn at 2.05 Å (5 O), Ga at 2.10 Å (5 O)", "Bader_charge_e": 0.63}], "atoms_within_3.5_Å_of_the_moving_H_xyz": "H 0.00 0.00 0.00; O -0.98 0.12 0.64; O 1.25 0.07 -0.13; Ga 0.01 -0.66 2.08; Ga 1.43 1.90 -0.01; Zn -1.91 1.92 0.31; O -0.14 2.85 -0.28; O 0.52 -2.40 1.60; O -1.41 -1.49 -2.32; Ga -2.75 -0.83 1.26; In 2.90 -1.19 -0.49; O 1.46 0.09 2.88; O -2.30 -2.39 0.25; Ga -0.67 -3.26 0.49; O -1.66 -1.03 2.78", "imaginary_wavenumber_cm⁻¹": 876}, "end": {"hydrogen_is": "a hydroxyl", "hydrogen": [{"nearest_O_Å": 0.973, "next_O_Å": 2.32, "between_those_O_Å": 2.67, "nearest_O's_metals": "Ga at 1.91 Å (4 O), In at 2.21 Å (5 O)", "Bader_charge_e": 0.62}]}, "end_over_the_start_eV": {"r²SCAN": 0.29, "HSE06": 0.28, "DD-PBE0": 0.26, "HISS": 0.22, "HSE06, relaxed": 0.27}, "barrier_eV": {"r²SCAN": 0.65, "HSE06": 0.65, "DD-PBE0": 0.67, "HISS": 0.68, "HSE06, relaxed": 0.66}, "barrier's_range_across_methods": {"eV": 0.04, "percent_of_their_mean": 5}, "zero-point_change_eV": -0.13, "rates": {"100 °C": {"prefactor_THz": 1200.0, "log10_of_the_rate_per_second": {"r²SCAN": 6.3, "HSE06": 6.2, "DD-PBE0": 6.1, "HISS": 5.9, "HSE06, relaxed": 6.1}, "range_in_decades": 0.5, "H's_rate_over_D's": 4.5}, "250 °C": {"prefactor_THz": 350.0, "log10_of_the_rate_per_second": {"r²SCAN": 8.3, "HSE06": 8.2, "DD-PBE0": 8.1, "HISS": 8.0, "HSE06, relaxed": 8.2}, "range_in_decades": 0.3, "H's_rate_over_D's": 2.9}, "400 °C": {"prefactor_THz": 190.0, "log10_of_the_rate_per_second": {"r²SCAN": 9.4, "HSE06": 9.4, "DD-PBE0": 9.3, "HISS": 9.2, "HSE06, relaxed": 9.3}, "range_in_decades": 0.3, "H's_rate_over_D's": 2.3}}}, {"hop": "the proton moves to another O", "saddles_on_the_way": 3, "H_moves_Å": [2.54], "film's_change": {"furthest_move": "O by 1.01 Å", "move_over_0.5_Å": "4 O", "bonds_made": "1 In–O, 1 Ga–O and 1 Zn–O"}, "saddle": {"its_unstable_mode_moves_most": "H", "hydrogen": [{"nearest_O_Å": 1.232, "next_O_Å": 1.26, "between_those_O_Å": 2.48, "nearest_O's_metals": "Ga at 1.84 Å (4 O), Ga at 1.87 Å (4 O)", "Bader_charge_e": 0.63}], "atoms_within_3.5_Å_of_the_moving_H_xyz": "H 0.00 0.00 0.00; O -1.21 0.08 -0.22; O 1.25 -0.18 -0.01; Ga 1.19 -2.01 0.01; Zn 1.53 0.65 -1.94; Ga -1.60 0.91 -1.81; O 0.08 -2.41 1.41; Ga -2.57 -0.95 0.53; O 0.94 2.38 -1.20; O 0.16 -2.40 -1.52; O -0.35 0.33 -3.02; In 2.49 0.32 1.84; O 1.10 1.82 2.31; O -2.29 -0.60 2.26; Ga -0.78 -1.52 2.93; O 0.90 -0.59 3.28", "imaginary_wavenumber_cm⁻¹": 1035}, "end": {"hydrogen_is": "a hydroxyl", "hydrogen": [{"nearest_O_Å": 0.989, "next_O_Å": 1.97, "between_those_O_Å": 2.86, "nearest_O's_metals": "Ga at 1.86 Å (4 O), In at 2.28 Å (6 O), Zn at 2.38 Å (6 O)", "Bader_charge_e": 0.63}]}, "end_over_the_start_eV": {"r²SCAN": 0.49, "HSE06": 0.51, "DD-PBE0": 0.51, "HISS": 0.51, "HSE06, relaxed": 0.52}, "barrier_eV": {"r²SCAN": 0.75, "HSE06": 0.81, "DD-PBE0": 0.83, "HISS": 0.88, "HSE06, relaxed": 0.82}, "barrier's_range_across_methods": {"eV": 0.13, "percent_of_their_mean": 16}, "zero-point_change_eV": -0.14, "rates": {"100 °C": {"prefactor_THz": 540.0, "log10_of_the_rate_per_second": {"r²SCAN": 4.6, "HSE06": 3.8, "DD-PBE0": 3.6, "HISS": 2.9, "HSE06, relaxed": 3.6}, "range_in_decades": 1.8, "H's_rate_over_D's": 5.0}, "250 °C": {"prefactor_THz": 140.0, "log10_of_the_rate_per_second": {"r²SCAN": 6.9, "HSE06": 6.3, "DD-PBE0": 6.2, "HISS": 5.7, "HSE06, relaxed": 6.2}, "range_in_decades": 1.3, "H's_rate_over_D's": 3.1}, "400 °C": {"prefactor_THz": 71.0, "log10_of_the_rate_per_second": {"r²SCAN": 8.2, "HSE06": 7.8, "DD-PBE0": 7.7, "HISS": 7.3, "HSE06, relaxed": 7.7}, "range_in_decades": 1.0, "H's_rate_over_D's": 2.4}}}]}, {"charge": "−1", "start": {"hydrogen_is": "H on metal", "hydrogen": [{"nearest_O_Å": 2.382, "its_metals": "Ga at 1.54 Å (3 O), Ga at 1.92 Å (4 O)", "Bader_charge_e": -0.4}]}, "search": "60 relaxations at neighbouring places, 36 NEBs and 46 saddles", "hops": [{"hop": "H moves among the metals", "saddles_on_the_way": 1, "H_moves_Å": [1.68], "film's_change": {"furthest_move": "Ga by 1.94 Å", "move_over_0.5_Å": "2 Ga and 2 O", "bonds_broken": "2 In–O and 1 Ga–O", "bonds_made": "2 Ga–O"}, "saddle": {"its_unstable_mode_moves_most": "Ga", "hydrogen": [{"nearest_O_Å": 2.321, "its_metals": "Ga at 1.65 Å (3 O), Ga at 1.70 Å (4 O)", "Bader_charge_e": -0.42}], "moving_O's_metals": "Ga at 1.88 Å (3 O), Ga at 1.90 Å (5 O), Ga at 2.26 Å (4 O), In at 2.61 Å (5 O)", "atoms_within_3.5_Å_of_the_moving_O_xyz": "O 0.00 0.00 0.00; Ga 1.57 -0.96 0.40; Ga 0.53 1.61 0.87; Ga 0.86 -0.32 -2.07; H 2.21 -0.63 -1.09; O -1.01 -0.03 -2.36; In -1.66 -0.45 1.96; O 2.18 0.28 1.60; O -0.71 1.44 2.26; Ga -2.52 -0.04 -1.28; O -2.88 -0.97 0.26; O -0.05 -1.55 2.73; O -0.46 3.12 0.06; O 1.75 -2.73 0.43; O 2.07 2.57 0.53; O -2.83 1.78 -0.76", "imaginary_wavenumber_cm⁻¹": 106}, "end": {"hydrogen_is": "H on metal", "hydrogen": [{"nearest_O_Å": 2.444, "its_metals": "Ga at 1.56 Å (4 O)", "Bader_charge_e": -0.36}]}, "end_over_the_start_eV": {"r²SCAN": 0.44, "HSE06": 0.4, "DD-PBE0": 0.39, "HISS": 0.34, "HSE06, relaxed": 0.41}, "barrier_eV": {"r²SCAN": 0.71, "HSE06": 0.68, "DD-PBE0": 0.68, "HISS": 0.66, "HSE06, relaxed": 0.69}, "barrier's_range_across_methods": {"eV": 0.05, "percent_of_their_mean": 8}, "zero-point_change_eV": 0.0, "rates": {"100 °C": {"prefactor_THz": 6.0, "log10_of_the_rate_per_second": {"r²SCAN": 3.1, "HSE06": 3.5, "DD-PBE0": 3.5, "HISS": 3.9, "HSE06, relaxed": 3.5}, "range_in_decades": 0.7, "H's_rate_over_D's": 1.0}, "250 °C": {"prefactor_THz": 6.4, "log10_of_the_rate_per_second": {"r²SCAN": 5.9, "HSE06": 6.2, "DD-PBE0": 6.2, "HISS": 6.4, "HSE06, relaxed": 6.2}, "range_in_decades": 0.5, "H's_rate_over_D's": 1.0}, "400 °C": {"prefactor_THz": 6.5, "log10_of_the_rate_per_second": {"r²SCAN": 7.5, "HSE06": 7.7, "DD-PBE0": 7.7, "HISS": 7.9, "HSE06, relaxed": 7.7}, "range_in_decades": 0.4, "H's_rate_over_D's": 1.0}}}, {"hop": "from H on metal to a hydroxyl", "saddles_on_the_way": 1, "H_moves_Å": [1.87], "film's_change": {"furthest_move": "Ga by 0.90 Å", "move_over_0.5_Å": "1 Ga and 1 Zn", "bonds_broken": "1 Ga–O and 1 Zn–O", "bonds_made": "1 Zn–O"}, "saddle": {"its_unstable_mode_moves_most": "H", "hydrogen": [{"nearest_O_Å": 1.539, "its_metals": "Ga at 1.87 Å (3 O), Ga at 1.88 Å (3 O)", "Bader_charge_e": -0.04}], "atoms_within_3.5_Å_of_the_moving_H_xyz": "H 0.00 0.00 0.00; O 1.37 -0.70 -0.12; Ga -1.23 0.14 1.41; Ga -1.43 0.55 -1.09; O -0.95 -1.64 1.57; O -0.39 1.75 -1.88; O -1.43 -1.16 -1.97; Ga 2.36 -0.34 -1.67; Zn 1.25 -2.65 0.17; O -0.49 1.29 2.67; Zn 2.68 -0.46 1.59; O 2.33 1.39 2.01; O -2.86 1.09 1.46; Ga 0.00 -1.99 -2.76; O 1.24 -0.69 -3.18", "imaginary_wavenumber_cm⁻¹": 1088}, "end": {"hydrogen_is": "a hydroxyl", "hydrogen": [{"nearest_O_Å": 0.97, "next_O_Å": 2.61, "between_those_O_Å": 3.08, "nearest_O's_metals": "Ga at 1.89 Å (4 O), Zn at 1.98 Å (4 O)", "Bader_charge_e": 0.57}], "trapped_electrons": {"of_the_highest_filled_level": "Ga with 3 O has 19% (and gains 0.64 e), Ga with 3 O has 16% (and gains 0.62 e)", "closest_of_those_metals": "Ga–Ga at 2.36 Å, against 3.05 in the perfect film"}}, "end_over_the_start_eV": {"r²SCAN": -0.29, "HSE06": -0.32, "DD-PBE0": -0.31, "HISS": -0.28, "HSE06, relaxed": -0.32}, "barrier_eV": {"r²SCAN": 0.99, "HSE06": 1.08, "DD-PBE0": 1.12, "HISS": 1.27, "HSE06, relaxed": 1.08}, "barrier's_range_across_methods": {"eV": 0.28, "percent_of_their_mean": 25}, "zero-point_change_eV": -0.12, "rates": {"100 °C": {"prefactor_THz": 1400.0, "log10_of_the_rate_per_second": {"r²SCAN": 1.8, "HSE06": 0.6, "DD-PBE0": 0.0, "HISS": -2.0, "HSE06, relaxed": 0.6}, "range_in_decades": 3.7, "H's_rate_over_D's": 3.5}, "250 °C": {"prefactor_THz": 460.0, "log10_of_the_rate_per_second": {"r²SCAN": 5.1, "HSE06": 4.3, "DD-PBE0": 3.8, "HISS": 2.5, "HSE06, relaxed": 4.3}, "range_in_decades": 2.7, "H's_rate_over_D's": 2.3}, "400 °C": {"prefactor_THz": 290.0, "log10_of_the_rate_per_second": {"r²SCAN": 7.0, "HSE06": 6.4, "DD-PBE0": 6.1, "HISS": 5.0, "HSE06, relaxed": 6.4}, "range_in_decades": 2.1, "H's_rate_over_D's": 1.9}}}]}], "note_on_the_runs": "A run of rough relaxations has up to four, with the time of all and the steps of the longest.", "run_times": ["rough r²SCAN relaxations of a search, in our DFT code, 11 runs (175 atoms): 73 to 354 s each on 8 vCPUs (AMD EPYC).", "rough r²SCAN bands, with their saddles and descents, in our DFT code, 49 runs (175 atoms): 115 to 2,220 s each on 8 vCPUs (AMD EPYC, Intel Xeon).", "r²SCAN saddle search and single point, in our DFT code, 5 runs (175 atoms): 266 to 708 s each on 8 vCPUs (AMD EPYC, Intel Xeon).", "single points in HSE06, DD-PBE0, HISS, with the search for lower states, in our DFT code, 9 runs (175 atoms): 41 to 47 s each on one H100.", "HSE06 saddle search and single point, in our DFT code, 4 runs (175 atoms): 31 to 44 s each on one H100.", "r²SCAN relaxation and single point, in our DFT code, 5 runs (175 atoms): 223 to 644 s each on 8 vCPUs (AMD EPYC, Intel Xeon).", "HSE06 relaxation and single point, in our DFT code, 3 runs (175 atoms): 24 to 38 s each on one H100.", "the whole cell's rough r²SCAN force constants, by finite differences, in our DFT code, 7 runs (175 atoms): 191 to 237 s each on one H100.", "HSE06 relaxation and single point, in our DFT code, 2 runs (175 atoms): 534 to 592 s each on 16 vCPUs (AMD EPYC).", "rough r²SCAN relaxations of a search, in our DFT code, 12 runs (175 atoms): 337 to 1,414 s each on 4 vCPUs (AMD EPYC, Intel Xeon).", "rough r²SCAN bands, with their saddles and descents, in our DFT code, 12 runs (175 atoms): 536 to 4,069 s each on 4 vCPUs (AMD EPYC, Intel Xeon).", "single points in HSE06, DD-PBE0, HISS, with the search for lower states, in our DFT code (175 atoms): 743 s on 16 vCPUs (AMD EPYC).", "HSE06 saddle search and single point, in our DFT code (175 atoms): 1,906 s on 16 vCPUs (Intel Xeon)."]}